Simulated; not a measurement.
{"formula": "BaSrSn4", "space_group": "F-43m", "property": "optical response and colour of a metal", "method": {"name": "r²SCAN", "program": "dft", "known_error": "In our tests on 21 metals, its reflectance near 633 nm missed the measured one by 4 percentage points in the median, but by 19 to 28 in copper, TiN and AuAl₂, and in an earlier test by 38 in VN."}, "notes": ["The spectrum is that of independent particles, without local fields or spin–orbit coupling. The free electrons' damping isn't calculated, but taken as 0.1 eV. The transitions between bands are smeared by 0.1 eV, and their lifetimes, which would smooth peaks and dips, are left out.", "A reflectance is a flat surface's at normal incidence, and the colour is that of its mirror reflection in daylight. They and ε are means over polarisations. The film is free-standing and has that mean ε, and the sunlight is AM1.5G. The sphere is far smaller than the wavelength, and a value for a range is a mean over photon energy. The dip is the lowest clear local minimum from 390 to 750 nm, and its place is only rough."], "caution": "Some of these results are doubtful; see the notes after them.", "values": {"unscreened_plasma_energy_of_free_electrons_eV": null, "lowest_plasmon_eV": null, "interband_onset_eV": null, "reflectance_percent": {"450 nm": 52, "550 nm": 66, "633 nm": 73, "650 nm": 74}, "permittivity_at_633_nm": {"ε1": -14, "ε2": 12}, "dip_in_reflectance": {"wavelength_nm": 410, "reflectance_percent": 50}, "interband_ε2": {"0.5 eV": 299, "0.75 eV": 158, "1 eV": 59, "1.25 eV": 29, "1.5 eV": 17, "2 eV": 11, "3 eV": 10, "5 eV": 5.1}, "plasmonic_quality_−ε1/ε2_at_633_nm": 1.1, "colour_CIELAB": {"L*": 85, "a*": 1, "b*": 12, "C*": 12}, "sunlight_absorbed_by_an_opaque_piece_percent": 26, "daylight_through_a_10_nm_film_percent": 35, "absorption_of_a_small_sphere_in_water_um2_per_um3": {"400 to 700 nm": 22, "700 to 1350 nm": 2.6}, "mean_interband_ε2_from_800_to_2500_nm": 103}, "structure": {"cell": {"a": 9.141}, "sites": [["Ba", "4a", 0, 0, 0], ["Sr", "4c", 0.25, 0.25, 0.25], ["Sn", "16e", 0.6306, 0.6306, 0.6306]], "relaxed_in": "r²SCAN", "starting_structure": "a calculated one from the Alexandria database"}, "ground_state": {"method": "r²SCAN", "program": "dft", "energy_above_hull_meV_per_atom": 134, "magnetic_order": "none"}, "notes_on_the_results": {"notes": ["In this method it is a semimetal, whose few free carriers depend on how the Fermi level is smeared. Their plasma energy comes out about 1.3 eV, which is too rough to count as a value, and the plasmon gets none either.", "Up to 8 eV, the mean ε₂ of the transitions between bands has a local peak of 324 at 0.6 eV. It is already over 1 at 0.3 eV, the lowest energy that is looked at, so no onset is given.", "The absorption of a small sphere of it in water has no strong, clear peak between 0.5 and 5 eV, but rises to 97 μm² per μm³ by 5 eV. The sphere's plasmon needs ε₁ near −3.5 and a small ε₂.", "The remaining notes are on the crystal's structure and ground state.", "Another structure of this formula, one built by analogy with a form of BaSrSb₄, in space group P2/m, lies 129 meV per atom below the crystal."]}, "run_times": {"this_property": ["r²SCAN single point with independent-particle optics (6 atoms, 7×7×7 k-mesh, 100 bands, k·p interpolation between the k-points): 46 s on 4 vCPUs (AMD EPYC)."]}}